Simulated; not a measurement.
{"title": "the first reaction of H₂O₂ near the Si–Si back bond of (*Si)₂SiF₂, on Si(111), with one H on each top Si atom (after 1 HF)", "sort": "an etchant's first reaction at a bond", "process": "chemical etching, by neutral molecules or atoms in a vacuum, with no ions, light or solvent", "equation": "the surface + H₂O₂(g) → H₂O (near the surface, with no covalent bond to it) + O (on its neighbour Si45 and the site's own Si46), with the surface's Si45–Si46 (the named bond) parted", "notation": "A star marks an atom that is bound to the rest of the solid, a dot a dangling bond, and (g) one molecule or atom in the gas.", "surface": "Si(111), with one H on each top Si atom. On the reacting Si atom, F took the place of H. The surface had already been through (*Si)₃SiF + HF(g) → (*Si)₂SiF₂ + *SiH. Each earlier step gave the lowest such product that a search found, whatever its barrier.", "molecules": ["H₂O₂, hydrogen peroxide"], "method": {"slab": "The slab was cut from the bulk crystal, with 3 bilayers and an H-capped back. The lowest bilayer and its H are held. For this record DFT relaxed all but the 27 held atoms of the slab's 74 (Si₅₄H₁₈F₂), in a periodic cell of 11.53 by 11.53 Å at 120° (1.15 nm²) that is 25 Å high.", "dft": "Plane-wave PAW DFT, with a cutoff of 570 eV (around which the plane waves fade out), a 2×2 mesh of k-points shifted from Γ by 0.5 and 0.5 of a step, Gaussian smearing of 0.01 eV and a dipole correction. Each gas is one molecule in a box, at the same cutoff. Structures were converged on r²SCAN+rVV10's own forces, to 0.03 eV/Å unless a doubt says otherwise, by our optimiser, in which a learned potential only chooses the next point. Each energy is then a single point with a search for lower electronic states, magnetic ones included. The values in HSE06-D3(BJ), rev-vdW-DF2 and RPBE are such single points on r²SCAN+rVV10's structures, and not those methods' own minima or saddles. RPBE has no dispersion term, so can put a state that dispersion binds, as it does a large adsorbed molecule, far too high.", "search": "Paths were searched with the potential PET-MAD (PET-MAD-S 1.6, learned from r²SCAN without spin), with D3(BJ) added. From 5 choices of reacting atoms it relaxed 176 poses with the bonds half made, tried to climb from 25 of them to saddles, and drove the bonds from 10 other starts, and found 21 paths, repeats included. The choices were of these sorts: end on; side on. 5 of the lowest paths were then tried in DFT. The record gives one that runs downhill from the gas if there is one, and otherwise the lowest, preferring those without side reactions. Each saddle has a negative curvature in DFT, and was followed down on both sides. A lower path, or another reaction altogether, may exist. Any barrier between the gas and the path's start wasn't searched for in DFT. Beside those counts, a second search from 40 new starts, with another learned potential, offered DFT no further path. Paths that begin after some other reaction were refused.", "clusters": "A value “on a cluster” is the slab's in HSE06-D3(BJ), plus the named method's less HSE06-D3(BJ)'s on H18F2O2Si7, which is cut from each structure around the reacting atoms, with H on its 13 cut bonds. A gas is its own cluster. Those runs are the DFT code's, all-electron and scalar-relativistic, with the functionals in x2c-TZVPPall with added diffuse functions, and with no counterpoise correction. CCSD(T) is on restricted Hartree–Fock orbitals, with a frozen core and frozen natural orbitals, in x2c-TZVPPall, and MP2 adds the step to x2c-QZVPPall with diffuse functions, without extrapolating. Whatever the cluster leaves out, such as most of a molecule's binding by dispersion, stays the hybrid's. As a test of the cut, the change from r²SCAN+rVV10 to HSE06-D3(BJ) in the barrier differs by 0.02 eV between cluster and slab, or 6% of that value.", "zero_point_terms": "They are harmonic, from the vibrations of 9 atoms at and around the reacting bonds, with all the others held.", "warnings": "The optimiser's points go through the program's interface for dynamics, which can warn of a trajectory's energy whenever the search jumps to an unrelated structure. A real change of electronic state at a given structure shows against its single point, and is then listed as a doubt."}, "known_errors": ["Where 17 saddles from the same search were set against experiments, mostly for small molecules on silicon and metals, r²SCAN+rVV10's energy from the gas was off by 0.38 eV on average (70% of their mean size), and too low in 16. Against seven measured activation energies of eliminations from silanes, halodisilanes and germanes in the gas, r²SCAN+rVV10 with zero-point terms was off by 0.18 eV on average (8%), and missed our mark on the changes between like reactions (0.28 eV off, or about 100% of their mean size). On those molecules ωB97M-V (7%) and CCSD(T) (5%) met our marks. The highest step of one atom's removal didn't predict the measured activation energies of eight whole etches of Si and SiO₂, and missed our mark. Three of those, all by halogens or their atoms, had a stage for which no path to a stable product was found, and the other five were off by 0.8 eV on average (about 80%).", "In a random 44 steps with a whole barrier, a harder search from another seed moved that by a mean 0.04 eV (3%), and lowered no highest saddle by over 0.05 eV, but in two it found only a barrier 0.3 or 0.5 eV (5 or 48%) higher. Of eight with a partial or stray path, it lowered one by 1.05 eV (75% of those barriers' mean). Of 11 with no barrier, it gave a saddle in one. ", "Energies are electronic ones, extrapolated to no smearing, with no zero-point, thermal or entropy terms and no spin–orbit coupling. They hold for this slab and coverage, and the slab's size wasn't varied for this case.", "A surface that earlier steps prepared may not be in its lowest form. ", "Only this bond was searched, so the etchant may react more easily at another. "], "doubts": ["Some of these results are doubtful; see the notes after them."], "reacting_bonds": {"mechanism_searched": "A search for the cleavage of just this bond found no path from the whole etchant and surface. So this one asked only for one O–O bond's parting beside it, and the equation tells what followed.", "how_the_search_began": "end on", "bonds_to_break": ["O75–O76"], "pairs_that_the_search_drew_together": ["Si46–O75"]}, "outcome": "One saddle was found on the path.", "values": [{"quantity": "barrier", "definition": "The energy of the saddle less that of the adsorbed complex. The path itself starts 0.04 eV above the latter, and no barrier between those two was calculated.", "eV": {"r²SCAN+rVV10": 0.32, "CCSD(T) on a cluster": 0.74, "HSE06-D3(BJ)": 0.67, "rev-vdW-DF2": 0.27, "RPBE": 0.56, "ωB97M-V on a cluster": 0.87}, "agreement": "The slab's 3 methods with dispersion span 0.40 eV, or 125% of r²SCAN+rVV10's value.", "zero_point_term_to_add_eV": {"r²SCAN+rVV10": -0.04}}, {"quantity": "saddle's energy from the gas", "definition": "The energy of the saddle less that of the reactants apart. It's negative where the saddle lies below the gas's level.", "eV": {"r²SCAN+rVV10": -0.01, "CCSD(T) on a cluster": 0.45, "HSE06-D3(BJ)": 0.41, "rev-vdW-DF2": -0.01, "RPBE": 0.61, "ωB97M-V on a cluster": 0.57}, "agreement": "The slab's 3 methods with dispersion lie on both sides of zero, and span 0.42 eV.", "zero_point_term_to_add_eV": {"r²SCAN+rVV10": 0.01}}, {"quantity": "reverse barrier", "definition": "The energy of the saddle less that of the path's end.", "eV": {"r²SCAN+rVV10": 5.32, "CCSD(T) on a cluster": 5.94, "HSE06-D3(BJ)": 5.56, "rev-vdW-DF2": 4.96, "RPBE": 4.97, "ωB97M-V on a cluster": 6.02}, "agreement": "The slab's 3 methods with dispersion span 0.60 eV, or 11% of r²SCAN+rVV10's value.", "zero_point_term_to_add_eV": {"r²SCAN+rVV10": -0.03}}, {"quantity": "largest rise", "definition": "Each method's own largest rise from one state to a later one, between the reactants and the products, among the states that it calculated. In r²SCAN+rVV10 it's from the adsorbed complex to the saddle.", "eV": {"r²SCAN+rVV10": 0.32, "CCSD(T) on a cluster": 0.74, "HSE06-D3(BJ)": 0.67, "rev-vdW-DF2": 0.27, "RPBE": 0.61, "ωB97M-V on a cluster": 0.87}, "agreement": "The slab's 3 methods with dispersion span 0.40 eV, or 125% of r²SCAN+rVV10's value.", "zero_point_term_to_add_eV": {"r²SCAN+rVV10": -0.04}}, {"quantity": "adsorption energy", "definition": "The energy of the adsorbed complex less that of the reactants apart. It's negative where the gas binds, before it reacts. Only places near the reacting sites were searched.", "eV": {"r²SCAN+rVV10": -0.33, "CCSD(T) on a cluster": -0.29, "HSE06-D3(BJ)": -0.27, "rev-vdW-DF2": -0.27, "RPBE": 0.05, "ωB97M-V on a cluster": -0.3}, "agreement": "The slab's 3 methods with dispersion agree on the sign, and span 0.06 eV, or 18% of r²SCAN+rVV10's value. RPBE, without dispersion, has the opposite sign to r²SCAN+rVV10.", "zero_point_term_to_add_eV": {"r²SCAN+rVV10": 0.04}}, {"quantity": "reaction energy", "definition": "The energy of the path's end less that of the reactants apart. It's negative where the step releases energy. The product is the minimum in which this path ends, and may not be the lowest.", "eV": {"r²SCAN+rVV10": -5.33, "CCSD(T) on a cluster": -5.49, "HSE06-D3(BJ)": -5.15, "rev-vdW-DF2": -4.96, "RPBE": -4.36, "ωB97M-V on a cluster": -5.46}, "agreement": "The slab's 3 methods with dispersion agree on the sign, and span 0.37 eV, or 7% of r²SCAN+rVV10's value. RPBE, without dispersion, has the same sign as r²SCAN+rVV10.", "zero_point_term_to_add_eV": {"r²SCAN+rVV10": 0.03}}], "rate_constants": {"about": "log₁₀ of rates in s⁻¹ over one saddle at one site, by harmonic transition-state theory. Each takes its method's energies, and r²SCAN+rVV10's quantum vibrations of the atoms that the zero-point terms cover, with those under 50 cm⁻¹ raised to that. The spread is that of the methods with dispersion. It isn't the whole error, since tunnelling, other paths, anharmonic motion and the other atoms' entropy are left out. None is given where a barrier is too low for the theory, or from a molecule that the method binds by under 3kT. They haven't been checked against measurements, and aren't rates of growth or etching.", "tables": [{"of": "From the gas over the saddle. It's for a free site and an ideal gas at 1 Torr, and holds while adsorbed molecules mostly desorb again. None is given where they would mostly fill the site.", "rates": [{"celsius": 25, "log10_per_second": {"r²SCAN+rVV10": 1.3, "CCSD(T) on a cluster": -6.4, "HSE06-D3(BJ)": -5.7, "rev-vdW-DF2": 1.2, "RPBE": -9.3, "ωB97M-V on a cluster": -8.4}, "spread_in_decades": 9.7}, {"celsius": 250, "log10_per_second": {"r²SCAN+rVV10": 1.4, "CCSD(T) on a cluster": -3.0, "HSE06-D3(BJ)": -2.6, "rev-vdW-DF2": 1.3, "RPBE": -4.6, "ωB97M-V on a cluster": -4.2}, "spread_in_decades": 5.6}, {"celsius": 600, "log10_per_second": {"r²SCAN+rVV10": 1.7, "CCSD(T) on a cluster": -1.0, "HSE06-D3(BJ)": -0.7, "rev-vdW-DF2": 1.6, "RPBE": -2.0, "ωB97M-V on a cluster": -1.7}, "spread_in_decades": 3.4}]}, {"of": "From the adsorbed complex over the saddle. The molecule can desorb instead, so this doesn't rank gases by how readily they react.", "rates": [{"celsius": 25, "log10_per_second": {"r²SCAN+rVV10": 6.8, "CCSD(T) on a cluster": -0.3, "HSE06-D3(BJ)": 0.8, "rev-vdW-DF2": 7.6, "RPBE": null, "ωB97M-V on a cluster": -2.5}, "spread_in_decades": 10.1}, {"celsius": 250, "log10_per_second": {"r²SCAN+rVV10": 8.8, "CCSD(T) on a cluster": 4.7, "HSE06-D3(BJ)": 5.4, "rev-vdW-DF2": 9.3, "RPBE": null, "ωB97M-V on a cluster": 3.5}, "spread_in_decades": 5.8}, {"celsius": 600, "log10_per_second": {"r²SCAN+rVV10": 9.9, "CCSD(T) on a cluster": 7.5, "HSE06-D3(BJ)": null, "rev-vdW-DF2": 10.2, "RPBE": null, "ωB97M-V on a cluster": 6.7}}]}, {"of": "Backwards from the path's end over the saddle.", "rates": [{"celsius": 25, "log10_per_second": {"r²SCAN+rVV10": -77.9, "CCSD(T) on a cluster": -88.3, "HSE06-D3(BJ)": -81.9, "rev-vdW-DF2": -71.8, "RPBE": -72.0, "ωB97M-V on a cluster": -89.8}, "spread_in_decades": 18.0}, {"celsius": 250, "log10_per_second": {"r²SCAN+rVV10": -39.5, "CCSD(T) on a cluster": -45.5, "HSE06-D3(BJ)": -41.8, "rev-vdW-DF2": -36.0, "RPBE": -36.2, "ωB97M-V on a cluster": -46.3}, "spread_in_decades": 10.3}, {"celsius": 600, "log10_per_second": {"r²SCAN+rVV10": -19.1, "CCSD(T) on a cluster": -22.7, "HSE06-D3(BJ)": -20.5, "rev-vdW-DF2": -17.0, "RPBE": -17.1, "ωB97M-V on a cluster": -23.2}, "spread_in_decades": 6.2}]}]}, "states": {"about": "All of these are r²SCAN+rVV10's, unless a key names another method. An atom's number is its place in the cell, and a bonded neighbour is any atom within about 1.3 times the sum of the covalent radii, which at a saddle can be a mere contact. Energies count from the surface before the step, with any arriving gas far away. An imaginary wavenumber is from DFT's curvature along a direction that the optimiser's model gave, so its size is a lower limit. Stiff vibrations are the harmonic ones above 1300 cm⁻¹, of the atoms around the reacting bonds alone. Bader's charges are left out where their basins were doubtful, and on a slab with covalent bonds between like atoms, where their signs can mislead. Löwdin's are on another scale, and are too positive by the electrons that their orbitals miss, as their mean shows. A slab's gap and edges are those of the whole thin slab at its k-points, surface states and underside included, so they aren't the material's own. Those points omit Γ, so they can overstate even the slab's gap, and serve only to compare states. Where a molecule has no bound empty level, its LUMO is a state of its box. The dipole is the whole cell's, and is positive where its positive end is on top.", "in_order": [{"state": "the surface before the step", "is": "a minimum", "bonded_neighbours_Å": {"Si46": "F73 1.61, F72 1.62, Si45 2.36, Si43 2.36"}, "loewdin_charges_e": {"Si46": 1.19, "mean of all atoms": 0.04}, "gap_eV": {"r²SCAN+rVV10": 1.48, "HSE06-D3(BJ)": 1.9}, "band_edges_from_the_vacuum_eV": {"r²SCAN+rVV10": {"highest_filled": -5.38, "lowest_empty": -3.9}, "HSE06-D3(BJ)": {"highest_filled": -5.63, "lowest_empty": -3.73}}, "dipole_e_Å": -0.2}, {"state": "the arriving gas", "is": "a molecule of H₂O₂", "lengths_Å": {"O75–O76": 1.45}, "stiff_vibrations_per_cm": [1335, 1441, 3756, 3760], "bonded_neighbours_Å": {"O75": "H77 0.97, O76 1.45", "O76": "H78 0.97, O75 1.45"}, "loewdin_charges_e": {"O75": -0.36, "O76": -0.36, "mean of all atoms": 0.04}, "homo_lumo_gap_eV": {"r²SCAN+rVV10": 5.96, "HSE06-D3(BJ)": 7.36}}, {"state": "the adsorbed complex", "is": "a minimum off the path, the lowest that was found with the gas whole, which may lie at another site", "energy_eV": -0.33, "lengths_Å": {"O75–O76": 1.45, "H77–F72": 1.9, "O76–H65": 2.39}, "stiff_vibrations_per_cm": [1352, 1441, 3688, 3729], "bonded_neighbours_Å": {"H65": "Si48 1.49", "F72": "Si46 1.63", "O75": "H77 0.97, O76 1.45", "O76": "H78 0.97, O75 1.45", "H77": "O75 0.97"}, "loewdin_charges_e": {"H65": -0.04, "F72": -0.48, "O75": -0.35, "O76": -0.36, "H77": 0.42, "mean of all atoms": 0.04}, "gap_eV": {"r²SCAN+rVV10": 1.48, "HSE06-D3(BJ)": 1.9}, "dipole_e_Å": -0.28}, {"state": "the path's start", "is": "a minimum", "energy_eV": -0.29, "lengths_Å": {"O75–O76": 1.45, "Si46–O75": 3.61}}, {"state": "the saddle", "is": "a saddle", "energy_eV": -0.01, "lengths_Å": {"O75–O76": 1.64, "Si46–O75": 1.87}, "imaginary_wavenumber_per_cm": 315, "stiff_vibrations_per_cm": [3641, 3683], "bonded_neighbours_Å": {"Si46": "F72 1.62, F73 1.65, O75 1.87, H74 1.90, Si43 2.40, Si45 2.53", "O75": "H77 0.97, Si46 1.87", "O76": "H78 0.97"}, "loewdin_charges_e": {"Si46": 1.26, "O75": -0.37, "O76": -0.41, "mean of all atoms": 0.04}, "gap_eV": {"r²SCAN+rVV10": 1.04, "HSE06-D3(BJ)": 1.61}, "dipole_e_Å": -0.17}, {"state": "the path's end", "is": "a minimum", "energy_eV": -5.33, "lengths_Å": {"O75–O76": 3.11, "Si46–O75": 1.62}, "stiff_vibrations_per_cm": [1647, 3769, 3874], "bonded_neighbours_Å": {"Si46": "F72 1.59, F73 1.59, O75 1.62, Si43 2.32", "O75": "Si46 1.62, Si45 1.67", "O76": "H78 0.96, H77 0.96"}, "loewdin_charges_e": {"Si46": 1.57, "O75": -0.8, "O76": -0.72, "mean of all atoms": 0.04}, "gap_eV": {"r²SCAN+rVV10": 1.54, "HSE06-D3(BJ)": 1.96}, "dipole_e_Å": -0.34, "other_bonds_since_the_reactants": "Si45–O75 and O76–H77 formed, and Si45–Si46 and O75–H77 parted"}]}, "structures": {"about": "Positions in Å of the reacting groups and the atoms that hold them, with the vacuum along +z. The minima and saddles are r²SCAN+rVV10's. The slab is periodic in its plane, so two bonded atoms may be printed a cell apart.", "the path's start": "Si43 1.81 5.53 13.84; Si45 3.81 2.17 13.89; Si46 3.28 4.16 15.07; F72 2.36 3.57 16.27; F73 4.30 4.99 16.01; H74 4.54 4.86 13.72; O75 5.85 2.94 17.28; O76 5.90 4.11 18.13; H77 5.31 2.35 17.82; H78 5.32 4.70 17.61", "the saddle": "Si43 1.86 5.47 13.82; Si45 3.80 2.22 13.87; Si46 3.38 4.29 15.27; F72 2.35 3.65 16.34; F73 3.79 5.65 16.09; H74 4.60 4.90 13.95; O75 4.88 3.54 16.08; O76 5.42 4.05 17.54; H77 4.75 2.62 16.34; H78 4.95 4.90 17.52", "the path's end": "Si43 1.75 5.52 13.86; Si45 3.87 2.02 13.93; Si46 3.12 4.54 15.45; F72 2.18 3.98 16.61; F73 4.06 5.55 16.24; H74 4.40 5.17 13.75; O75 4.05 3.30 14.99; O76 5.72 3.07 17.61; H77 5.19 3.05 16.81; H78 5.54 3.94 17.99"}, "notes_on_the_results": {"doubts": ["By the path's end, Si45–Si46 and O75–H77 parted too. The search didn't ask for that, and the energies include it."]}, "run_times": ["r²SCAN+rVV10 relaxation, with the learned potential PET-MAD choosing the steps, 11 runs (72 to 78 atoms): 26 to 154 s each on 16 vCPUs (AMD EPYC, Intel Xeon).", "r²SCAN+rVV10 single point, with a search for lower electronic states, 14 runs (72 to 78 atoms): 39 to 131 s each on 16 vCPUs (AMD EPYC, Intel Xeon).", "search for the lowest product with the learned potential PET-MAD and D3(BJ), 2 runs (74 to 78 atoms): 104 to 294 s each on 16 vCPUs (AMD EPYC, Intel Xeon).", "r²SCAN+rVV10 relaxation of a molecule in the DFT code, with the learned potential PET-MAD choosing the steps, 2 runs (2 to 4 atoms): 11 to 28 s each on 8 vCPUs (AMD EPYC).", "r²SCAN+rVV10 single point of a molecule in the DFT code, with a search for lower electronic states, 2 runs (2 to 4 atoms): 17 to 27 s each on 8 vCPUs (AMD EPYC).", "relaxations with the learned potential PET-MAD and D3(BJ) (74 atoms): 138 s on 8 vCPUs (AMD EPYC).", "search for the step's paths with the learned potential PET-MAD and D3(BJ), 2 runs (78 atoms): 2,473 to 3,735 s each on 16 vCPUs (AMD EPYC).", "starts for a second search with the learned potential PET-MAD and D3(BJ), 2 runs (78 atoms): 291 to 310 s each on 8 vCPUs (AMD EPYC).", "searches for saddles and their ends with a learned potential, and not DFT, 2 runs (78 atoms): 110 to 282 s each on one shared H100.", "rev-vdW-DF2 single point of a molecule in the DFT code, with a search for lower electronic states (4 atoms): 20 s on 8 vCPUs (AMD EPYC).", "RPBE single point of a molecule in the DFT code, with a search for lower electronic states (4 atoms): 10 s on 8 vCPUs (AMD EPYC).", "HSE06-D3(BJ) single point of a molecule in the DFT code, with a search for lower electronic states (4 atoms): 17 s on 8 vCPUs (AMD EPYC).", "ωB97M-V single point of a molecule in the DFT code, with a search for lower electronic states (4 atoms): 41 s on 8 vCPUs (AMD EPYC).", "rev-vdW-DF2 single point, with a search for lower electronic states, 2 runs (74 to 78 atoms): 35 to 45 s each on 16 vCPUs (AMD EPYC).", "RPBE single point, with a search for lower electronic states, 2 runs (74 to 78 atoms): 24 to 37 s each on 16 vCPUs (AMD EPYC).", "HSE06-D3(BJ) single point, with a search for lower electronic states, 2 runs (74 to 78 atoms): 14 to 16 s each on one H200.", "ωB97M-V single point, with a search for lower electronic states (74 atoms): 45 s on one H200.", "ωB97M-V single point, with a search for lower electronic states (78 atoms): 42 s on one H100.", "r²SCAN+rVV10 force constants by finite differences in the DFT code, 6 runs (74 to 78 atoms): 345 to 710 s each on 16 vCPUs (AMD EPYC).", "r²SCAN+rVV10 force constants by finite differences in the DFT code (4 atoms): 91 s on 8 vCPUs (AMD EPYC).", "r²SCAN+rVV10 search for saddles and their ends in the DFT code, with the learned potential PET-MAD choosing the steps (78 atoms): 835 s on 16 vCPUs (AMD EPYC).", "rev-vdW-DF2 single points on 3 structures in the DFT code, with a search for lower electronic states (78 atoms): 193 s on 16 vCPUs (AMD EPYC).", "RPBE single points on 3 structures in the DFT code, with a search for lower electronic states (78 atoms): 157 s on 16 vCPUs (AMD EPYC).", "HSE06-D3(BJ) single points on 3 structures in the DFT code, with a search for lower electronic states (78 atoms): 63 s on one H100.", "single points of a molecule or a capped cluster in HSE06-D3(BJ), ωB97M-V, r²SCAN+rVV10, in a triple-zeta basis, in the DFT code, 5 runs (4 to 29 atoms): 6 to 45 s each on 8 vCPUs (AMD EPYC).", "CCSD(T) of a molecule or a capped cluster in a triple-zeta basis, with MP2 in a quadruple-zeta one, in the DFT code, 4 runs (25 to 29 atoms): 102 to 353 s each on 32 vCPUs (AMD EPYC).", "CCSD(T) of a molecule or a capped cluster in a triple-zeta basis, with MP2 in a quadruple-zeta one, in the DFT code (4 atoms): 8 s on 8 vCPUs (AMD EPYC).", "search for open lines to the bond with the learned potential PET-MAD and D3(BJ) (78 atoms): 684 s on 16 vCPUs (AMD EPYC).", "search for an intact product with the learned potential PET-MAD and D3(BJ) (78 atoms): 452 s on 16 vCPUs (AMD EPYC)."]}